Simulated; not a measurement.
{"material": "amorphous Hf₅₂Si₄₈ oxide", "family": "amorphous high-κ oxides", "design": {"base": "Hf", "second": "Si", "second_percent": 48, "third": null, "third_percent": 0, "fourth": null, "fourth_percent": 0, "nitrogen": 0}, "nominal_atomic_percent": {"Hf": 17.33, "O": 66.67, "Si": 16.0}, "method": "One cell of this glass, which learned potentials quenched from the melt and DFT then relaxed. One cell's values scatter about the glass's. Springs kept the hot anions from pairing. So fast a quench leaves more disorder than a real glass has, and the composition may really crystallise or unmix. VASP then calculated the cells in r²SCAN+rVV10 at one k-point, without spin. A cell counts as relaxed if no force is over 0.15 eV/Å. A learned potential proposes how the ions follow a strain or a field, and directions in which it slides are pinned. That can leave one cell's modulus a fifth too high. The moduli are Voigt's averages, an upper bound. Neighbours are counted within 1.32 times the cation's usual distance to its three nearest anions, and their means are over the cations. The mean bond length averages each kind of bond's median. The formation energy is from the elements' crystals and molecules, whose runs had their own cutoff and k-meshes, with no correction. The electrons' responses are plain r²SCAN's. The spectrum is of independent electrons on a finer mesh, with the empty bands raised by HSE06's shift. Tauc's line is fitted where α is 30,000 to 200,000 per cm, and no gap is given where it ends well below the cells' lowest transitions. The index is at 633 nm, from ε∞ in a finite field, with that spectrum's dispersion.", "check_against_measurements": {"summary": "Against measurements on dense films and bulk glasses of oxides and oxynitrides, this method's mean error, and its root-mean-square error in a change, were: density 1% low and 5% (45 cases); Young's modulus 18% low and 21% (29 cases); index 1% high and 3% (34 cases); dielectric constant κ 3% low and 37% (76 cases); Tauc gap 13% low and 23% (31 cases, and 1 with no value). Over amorphous materials of all sorts, they were 1% high and 2% for 50 bond lengths, and 1% high and 13% for 53 coordination numbers. No formation energy or thermal conductivity was compared.", "properties": {"density": {"bar": "met", "least_change_taken_as_resolved": "12%"}, "Young's modulus": {"bar": "missed, with an error in a change of 21% (23% among films), against a bar of 11% and 64% for predicting no change", "least_change_taken_as_resolved": "26%"}, "refractive index": {"bar": "missed, with an error in a change of 4.1% among films, against a bar of 3.5% and 19% for predicting no change", "least_change_taken_as_resolved": "7%"}, "dielectric constant κ": {"bar": "missed, with an error in a change of 37% (45% among films), against a bar of 15% and 90% for predicting no change", "least_change_taken_as_resolved": "57%"}, "Tauc gap": {"bar": "missed, with an error in a change of 23%, against a bar of 9% and 39% for predicting no change", "least_change_taken_as_resolved": "26%"}, "mean bond length": {"bar": "missed, with an error in a change of 2.7% among films, against a bar of 2% and 22% for predicting no change", "least_change_taken_as_resolved": "4%"}, "mean coordination number": {"bar": "missed, with an error in a change of 13% (15% among films), against a bar of 10% and 69% for predicting no change", "least_change_taken_as_resolved": "17%"}}}, "atoms_in_the_cell": {"Hf": 17, "O": 66, "Si": 16}, "density_g_per_cm3": 5.466, "youngs_modulus_gpa": 75.0, "mean_coordination": 4.909, "mean_bond_length_angstrom": 1.896, "formation_energy_ev_per_atom": -3.297, "static_dielectric_constant": 9.099, "refractive_index": 1.744, "tauc_gap_ev": 5.977, "bulk_modulus_gpa": 55.253, "shear_modulus_gpa": 29.44, "electronic_dielectric_constant": 2.978, "hse06_gap_between_levels_at_gamma_ev": 5.389, "failures": [], "structure_from_the_learned_potential": {"cubic_cell_side_angstrom": 11.171, "positions_angstrom": {"Hf": [[4.965, 8.573, 1.671], [5.788, 0.917, 2.345], [8.135, 9.459, 2.667], [8.057, 2.738, 6.345], [8.985, 5.308, 8.077], [9.963, 0.976, 8.946], [5.59, 10.599, 5.468], [3.348, 9.741, 8.288], [6.602, 10.493, 10.413], [9.194, 10.939, 5.895], [8.325, 8.012, 5.936], [10.736, 3.624, 10.679], [6.043, 6.453, 3.66], [7.782, 2.31, 11.026], [9.553, 1.694, 2.729], [9.745, 6.875, 11.16], [9.358, 5.833, 2.979]], "O": [[6.255, 1.041, 0.381], [11.156, 8.202, 10.936], [6.821, 9.506, 0.964], [11.005, 6.151, 3.986], [4.304, 0.122, 3.986], [8.068, 6.665, 4.491], [8.225, 0.446, 10.104], [9.113, 9.336, 4.428], [10.844, 0.591, 7.002], [4.965, 10.96, 9.015], [10.592, 10.38, 9.556], [4.777, 2.572, 2.381], [7.405, 6.962, 7.471], [9.166, 3.796, 3.47], [3.042, 4.536, 1.817], [9.915, 9.183, 6.804], [9.037, 1.434, 4.793], [3.324, 3.409, 10.67], [7.184, 5.044, 2.684], [4.527, 8.494, 10.891], [10.265, 5.325, 9.592], [2.099, 4.141, 8.448], [2.187, 11.019, 7.243], [2.582, 2.719, 3.758], [4.425, 9.554, 6.541], [0.265, 2.055, 2.851], [2.015, 9.797, 9.829], [4.743, 4.295, 8.697], [9.868, 6.782, 6.956], [6.814, 4.009, 10.513], [9.194, 11.039, 2.126], [1.138, 4.658, 0.103], [3.367, 6.065, 10.748], [4.463, 10.752, 1.55], [6.356, 8.437, 3.375], [0.845, 7.707, 5.885], [9.555, 2.533, 0.825], [3.357, 8.978, 2.87], [9.484, 3.951, 6.719], [4.988, 6.679, 2.044], [7.382, 9.82, 6.196], [8.959, 7.604, 1.815], [8.257, 6.782, 9.801], [1.197, 0.64, 4.892], [3.503, 7.781, 8.606], [5.686, 6.656, 9.507], [6.87, 10.976, 3.641], [9.903, 5.267, 1.112], [3.351, 4.394, 6.243], [0.84, 5.062, 6.231], [2.467, 6.19, 4.548], [5.007, 6.499, 5.382], [2.106, 0.295, 2.545], [5.558, 1.048, 6.656], [7.443, 2.352, 2.288], [7.205, 4.186, 7.793], [0.257, 2.063, 9.707], [6.907, 3.288, 4.78], [3.666, 1.97, 8.413], [9.031, 2.878, 9.482], [0.546, 8.205, 8.462], [7.011, 9.012, 9.159], [6.21, 2.124, 8.952], [1.486, 2.47, 6.601], [8.416, 1.012, 7.33], [4.479, 4.614, 3.917]], "Si": [[0.965, 6.267, 5.119], [6.224, 3.794, 9.04], [6.991, 7.433, 8.989], [3.403, 10.57, 2.809], [3.685, 3.581, 2.923], [1.888, 3.999, 6.843], [1.566, 1.463, 3.538], [0.524, 9.229, 9.78], [4.196, 7.205, 9.937], [5.084, 1.219, 8.195], [1.22, 0.874, 6.502], [3.415, 3.436, 9.074], [10.989, 7.993, 7.086], [7.534, 3.616, 3.342], [3.796, 5.479, 5.14], [2.716, 4.734, 0.259]]}}, "structure_relaxed_by_dft": {"cubic_cell_side_angstrom": 11.131, "positions_angstrom": {"Hf": [[4.948, 8.536, 1.648], [5.767, 0.902, 2.334], [8.116, 9.412, 2.65], [8.007, 2.713, 6.314], [8.961, 5.253, 8.069], [9.929, 0.977, 8.912], [5.582, 10.546, 5.444], [3.346, 9.694, 8.278], [6.574, 10.469, 10.37], [9.161, 10.889, 5.87], [8.318, 7.967, 5.926], [10.698, 3.618, 10.653], [6.021, 6.431, 3.648], [7.728, 2.32, 10.967], [9.513, 1.69, 2.713], [9.738, 6.831, 11.108], [9.319, 5.81, 2.957]], "O": [[6.216, 1.045, 0.366], [0.004, 8.182, 10.943], [6.794, 9.487, 0.966], [10.963, 6.15, 3.957], [4.285, 0.096, 3.962], [8.036, 6.635, 4.465], [8.196, 0.466, 10.058], [9.085, 9.293, 4.412], [10.802, 0.585, 6.983], [4.955, 10.931, 8.984], [10.557, 10.346, 9.524], [4.77, 2.561, 2.394], [7.379, 6.925, 7.434], [9.126, 3.777, 3.454], [3.038, 4.525, 1.839], [9.901, 9.151, 6.772], [8.988, 1.426, 4.769], [3.306, 3.381, 10.653], [7.154, 5.03, 2.646], [4.527, 8.48, 10.812], [10.265, 5.326, 9.566], [2.053, 4.123, 8.432], [2.185, 10.966, 7.224], [2.582, 2.713, 3.785], [4.42, 9.519, 6.532], [0.261, 2.077, 2.844], [2.028, 9.772, 9.826], [4.688, 4.298, 8.671], [9.847, 6.746, 6.961], [6.781, 4.039, 10.477], [9.147, 11.0, 2.09], [1.134, 4.65, 0.127], [3.361, 6.042, 10.72], [4.442, 10.706, 1.524], [6.316, 8.424, 3.364], [0.864, 7.678, 5.874], [9.506, 2.512, 0.808], [3.311, 8.926, 2.819], [9.447, 3.915, 6.693], [4.995, 6.643, 2.007], [7.359, 9.766, 6.183], [8.925, 7.568, 1.802], [8.242, 6.755, 9.763], [1.182, 0.619, 4.868], [3.474, 7.722, 8.555], [5.675, 6.615, 9.467], [6.859, 10.94, 3.639], [9.865, 5.22, 1.104], [3.342, 4.382, 6.241], [0.824, 5.034, 6.188], [2.472, 6.16, 4.517], [4.999, 6.506, 5.384], [2.1, 0.321, 2.516], [5.57, 1.055, 6.625], [7.411, 2.334, 2.269], [7.159, 4.185, 7.755], [0.26, 2.055, 9.679], [6.86, 3.287, 4.753], [3.644, 1.964, 8.369], [8.994, 2.927, 9.424], [0.558, 8.177, 8.458], [6.988, 8.984, 9.123], [6.181, 2.142, 8.938], [1.482, 2.451, 6.577], [8.381, 1.002, 7.306], [4.488, 4.609, 3.928]], "Si": [[0.968, 6.247, 5.087], [6.176, 3.822, 9.006], [6.975, 7.402, 8.949], [3.373, 10.52, 2.778], [3.682, 3.573, 2.944], [1.87, 3.983, 6.82], [1.559, 1.469, 3.53], [0.533, 9.201, 9.777], [4.183, 7.166, 9.887], [5.07, 1.226, 8.16], [1.215, 0.858, 6.48], [3.373, 3.416, 9.053], [10.968, 7.959, 7.078], [7.492, 3.605, 3.315], [3.797, 5.475, 5.151], [2.713, 4.717, 0.281]]}}, "run_times": ["melt and quench on the learned potential PET-MAD-S 1.6 (with VASP's single points, to correct its pressure), 4 runs (99 atoms): 6,140 to 6,801 s each on 4 vCPUs (AMD EPYC, Intel Xeon).", "r²SCAN+rVV10 relaxation in VASP, 6 runs (99 to 102 atoms): 337 to 802 s each on 16 vCPUs (AMD EPYC, Intel Xeon).", "r²SCAN response to a field in VASP, 4 runs (99 to 102 atoms): 1,371 to 2,263 s each on 16 vCPUs (AMD EPYC, Intel Xeon).", "r²SCAN+rVV10 force constants in VASP, 4 runs (99 to 102 atoms): 506 to 2,934 s each on 16 vCPUs (AMD EPYC, Intel Xeon).", "r²SCAN+rVV10 elastic constants in VASP, 6 runs (99 to 102 atoms): 778 to 1,465 s each on 16 vCPUs (AMD EPYC, Intel Xeon).", "HSE06 levels in VASP, 4 runs (99 to 102 atoms): 121 to 288 s each on 16 vCPUs (AMD EPYC, Intel Xeon).", "r²SCAN optical spectrum in VASP, 4 runs (99 to 102 atoms): 533 to 899 s each on 16 vCPUs (AMD EPYC, Intel Xeon).", "r²SCAN response to a field in VASP (again, by damped steps, as the Born charges had missed their sum rule) (99 atoms): 1,471 s on 16 vCPUs (Intel Xeon).", "melt and quench on the learned potential PET-MAD-S 1.6, 2 runs (102 atoms): 4,410 to 4,995 s each on 4 vCPUs (AMD EPYC, Intel Xeon)."]}